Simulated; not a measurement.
{"formula": "CdGa2Br6", "space_group": "C2/c", "property": "relaxed structure and formation energy", "method": {"name": "r²SCAN+rVV10", "program": "dft", "known_error": "On crystals of molecules or chains in our tests, it missed measured formation enthalpies by 0.07 eV per atom and volumes by 3% on average. Its competing phases and elements may have used any of our builds. Put on one zero, their energies agreed within 0.13 meV per atom in nine of ten, but about one magnetic run in fifty ended in another state."}, "notes": ["The hull is built from a list of measured and predicted phases of these elements, in the same method. Most of those were relaxed by a learned potential and then loosely by DFT, which in a few left the potential's cell as it was.", "A label such as Br1 counts that element's sites, in the structure's order.", "The formation energy is relative to hcp Cd, α-Ga and solid Br₂.", "Our list of phases has no other structure of this formula, so none was compared.", "The gap of a halide in r²SCAN+rVV10 is typically 25 to 35% too narrow, by our tests."], "caution": "Some of these results are doubtful; see the notes after them.", "values": {"formation_energy_eV_per_atom": -0.871, "energy_above_hull_meV_per_atom": 38, "cohesive_energy_eV_per_atom": 2.68, "band_gap_eV": 3.03, "gap_is_direct": false, "least_direct_gap_eV": 3.07, "density_g_per_cm3": 4.43, "volume_Å3_per_atom": 30.47, "magnetic_order": "none", "dimensions_of_bonding": 1, "is_polar": false, "nearest_neighbours_Å": {"Ga–Br": 2.32, "Cd–Br": 2.62}, "neighbours": {"Cd": "6 Br (2 at 2.62, 2 at 2.72 and 2 at 3.21 Å) [CdBr₆ octahedron, uneven bonds, angles 83 to 98°]", "Ga": "3 Br (1 at 2.32, 1 at 2.45 and 1 at 2.47 Å) and 1 Ga at 2.41 Å [GaBr₃, with angles of 102, 104 and 106°]", "Br1": "2 Cd at 2.62 and 2.72 Å (85° apart)", "Br2": "2 Ga at 2.45 and 2.47 Å (100° apart)", "Br3": "1 Ga at 2.32 Å and 1 Cd at 3.21 Å (Ga–Br–Cd 104°)"}, "shortest_distances_of_other_pairs_Å": {"Cd–Cd": 3.63}, "lowest_mixture_of_other_formulas": [{"formula": "GaBr2", "space_group": "C2/m", "share_of_atoms": 0.667, "formation_energy_eV_per_atom": -0.838, "structure_is_from": "Alexandria"}, {"formula": "CdBr2", "space_group": "P6_3mc", "share_of_atoms": 0.333, "formation_energy_eV_per_atom": -1.048, "structure_is_from": "the Materials Project"}], "energy_above_that_mixture_meV_per_atom": 38}, "structure": {"cell": {"a": 14.5, "b": 11.536, "c": 6.704, "beta": 102.04}, "sites": [["Cd", "4e", 0, 0.06, 0.25], ["Ga", "8f", 0.084, 0.4254, 0.2608], ["Br", "8f", 0.1124, 0.0941, 0.6056], ["Br", "8f", 0.1676, 0.4199, 0.6212], ["Br", "8f", 0.1277, 0.2587, 0.1095]], "relaxed_in": "r²SCAN+rVV10", "before_relaxation": {"source": "a calculated one from the Alexandria database", "space_group": "C2/c", "cell": {"a": 15.277, "b": 13.984, "c": 6.91, "beta": 98.58}, "sites": [["Cd", "4e", 0, 0.0064, 0.25], ["Ga", "8f", 0.0811, 0.4192, 0.2652], ["Br", "8f", 0.0952, 0.1002, 0.5402], ["Br", "8f", 0.1433, 0.433, 0.6262], ["Br", "8f", 0.1592, 0.2931, 0.1581]]}}, "notes_on_the_results": {"notes": ["DFT reaches this structure both by itself and after a learned potential has taken the relaxation's first steps. No distortion of lower symmetry was looked for, except any that an order of spins or orbitals brings, so the crystal may be unstable against one.", "The crystal's relaxation moved far from the starting structure.", "Through its 6 Br, Cd shares edges with 2 Cd, and corners with 2 Ga. Through its 3 Br, Ga shares corners with 1 Cd and 2 Ga (Ga–Br–Ga 100°).", "The strongest bonds, judged by their lengths, form chains, and the shortest contact between those is Cd–Br at 3.21 Å.", "No moments survive from a start with parallel spins.", "The band gap is indirect, from a point near k = (0.59, 0, −0.02) to the zone-boundary point k = (1, 0, 0). At their nearest, the two edges' k-points lie 0.19 Å⁻¹ apart. The least direct gap lies at a point near k = (0.72, 0, 0.01). Here k is in the reciprocal axes of the conventional cell."]}, "run_times": {"relaxation_and_ground_state": ["The learned potential PET-MAD, first guess at the structure, which DFT may not use (18 atoms): 12 s on 4 vCPUs (Intel Xeon).", "r²SCAN+rVV10 single point, 2 runs (18 atoms, 18 k-points, spin-polarised): 13 s each on 16 vCPUs (Intel Xeon).", "r²SCAN+rVV10 relaxation, 5 runs (18 atoms): from 5 s (12 k-points, 2 steps) to 29 s (18 k-points, 11 steps) on 16 vCPUs, summing to 79 s.", "r²SCAN+rVV10 single point with band energies, 2 runs (18 atoms, 24 k-points): 7 s (bands at 16 k-points) and 17 s (bands at 57 k-points) on 16 vCPUs (Intel Xeon).", "Together these used 35 vCPU-minutes."]}}